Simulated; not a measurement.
{"formula": "TlPb2BrCl4", "space_group": "C2/m", "property": "refractive index and optical absorption", "method": {"name": "r²SCAN+rVV10 by independent particles, moved to HSE06's gap, without excitons, local fields, phonons or spin–orbit coupling", "program": "dft", "known_error": "In our tests on 54 crystals with direct gaps over 1.2 eV, it missed the refractive index measured below the gap by 3% on average, while Abbe numbers were about a quarter too high, and absorption near the edge was often only half the measured."}, "notes": ["If p, d or f levels of Tl and Pb form a band edge, spin–orbit coupling mixes them, which can brighten a weak or forbidden transition, though not one that parity forbids, and can shrink the spread between polarisations.", "The onsets share the error of HSE06's gap. In our tests on ten halides of Tl or Pb, HSE06 without spin–orbit coupling missed the measured gap by 0.3 eV on average, either way.", "In our tests on five halides of Tl or Pb, HSE06's gap with the coupling was 0.4 to 1.0 eV narrower than the measured one.", "Coordinates of k are in the reciprocal axes of the conventional cell.", "The remaining notes are on the crystal's structure and ground state.", "Without spin–orbit coupling, the gap in r²SCAN+rVV10 of a halide of Tl or Pb is typically about 10% too narrow.", "With spin–orbit coupling a gap in r²SCAN+rVV10 is usually too narrow, so it needn't be nearer the real one than the gap without."], "caution": "Some of these results are doubtful; see the notes after them.", "values": {"refractive_index_at_long_wavelengths": 2.19, "electronic_permittivity": 4.81, "refractive_index_at_589_nm": 2.29, "refractive_index_at_589_nm_by_polarisation": {"at 15° from c": 2.22, "along b": 2.32, "at 35° from a": 2.33}, "birefringence_at_long_wavelengths": 0.084, "birefringence_at_589_nm": 0.106, "abbe_number": 17, "onset_of_direct_absorption_at_1_per_μm_eV": 4.02, "onset_above_band_gap_eV": 0.33, "onset_of_direct_absorption_at_10_per_μm_eV": 4.34, "direct_absorption_at_589_nm_per_μm": 0, "efficiency_of_an_ideal_solar_cell_0.5_μm_thick_by_direct_absorption_percent": 0.2}, "structure": {"cell": {"a": 14.351, "b": 4.183, "c": 8.088, "beta": 109.61}, "sites": [["Tl", "2a", 0, 0, 0], ["Pb", "4i", 0.1795, 0, 0.6994], ["Br", "2d", 0, 0.5, 0.5], ["Cl", "4i", 0.1885, 0, 0.3319], ["Cl", "4i", 0.3488, 0, 0.0496]], "relaxed_in": "r²SCAN+rVV10", "starting_structure": "a calculated one from the Alexandria database"}, "ground_state": {"method": "r²SCAN+rVV10", "program": "dft", "energy_above_hull_meV_per_atom": 45, "magnetic_order": "none"}, "notes_on_the_results": {"notes": ["Every transition is moved up by 0.52 eV, which makes the least direct gap 3.70 eV, as in HSE06. That is also its band gap, to within 0.02 eV.", "The transition across r²SCAN+rVV10's least direct gap, at the zone-boundary point k = (1, 0, 0), is forbidden or nearly so: its Kane energy 2|p|²/m is under 0.01 eV. The first transition at that point whose mean Kane energy is 1 eV or more lies 0.52 eV higher.", "Direct absorption that is under 1 per μm, but can still matter in a thick piece, begins at the least direct gap of 3.70 eV.", "Some polarisation reaches 1 per μm at 3.79 eV, and at 4.20 eV all of them do, a spread of 0.41 eV. The first polarisation lies along a and the last along b, 90° apart.", "Up to 11 eV, the mean ε₂, smoothed by 0.1 eV, has a peak of 9.0 at 5.9 eV.", "Spin–orbit coupling, which is left out, narrows the least direct gap by 0.54 eV, and may move the onsets by as much. A solar cell's efficiency could be far from this one.", "The remaining notes are on the crystal's structure and ground state.", "The crystal's relaxation moved far from the starting structure."]}, "run_times": {"this_property": ["HSE06 single point with band energies (8 atoms, 30 k-points, bands at 7 k-points): 14 s on 16 vCPUs (Intel Xeon).", "r²SCAN+rVV10 single point with independent-particle optics (8 atoms, 80 k-points, 79 bands, k·p interpolation between the k-points): 64 s on 4 vCPUs (Intel Xeon).", "r²SCAN+rVV10 single point with independent-particle optics (8 atoms, 80 k-points, 1 k-point for the optics, 18 empty bands): 38 s on 4 vCPUs (Intel Xeon).", "Together these used 11 vCPU-minutes."]}}